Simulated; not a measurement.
{"formula": "SrBiCuTe3", "space_group": "P2_1/m", "property": "electric field gradients and quadrupole couplings", "method": {"name": "r²SCAN+rVV10", "program": "dft", "known_error": "In our tests on 74 crystals, 83 quadrupole couplings of various elements lay typically 10% from the measured ones, and within 25% four times in five, though small ones can be far off."}, "notes": ["The gradients are for atoms at rest. Vzz is the tensor's principal value of largest size. A coupling is the size of eQVzz/h, for the isotope's tabulated quadrupole moment Q (Stone, IAEA, INDC(NDS)-0833, 2021, and for Bi arXiv:2503.19488). A site's number counts its element's sites in the structure's order. The gradients are calculated with harder PAW data than usual, which can change the gradients at elements other than Bi by about a tenth.", "Spin–orbit coupling is left out, which can move the gradients at and beside Bi and Te. In our tests it moved some heavy elements' by next to nothing, and Bi's in Bi₂Se₃ by over half.", "The remaining notes are on the crystal's structure and ground state.", "The ground state's two gaps alone don't show whether spin–orbit coupling has inverted the bands.", "r²SCAN+rVV10 puts Cu's and Ag's filled d levels too high, so such a compound's gap is typically 0.6 to 1.1 eV too narrow, and can close.", "With spin–orbit coupling a gap in r²SCAN+rVV10 is usually too narrow, unless the bands are inverted, so it needn't be nearer the real one than the gap without."], "structure": {"cell": {"a": 9.315, "b": 4.356, "c": 9.525, "beta": 102.33}, "sites": [["Sr", "2e", 0.1707, 0.25, 0.2459], ["Bi", "2e", 0.6636, 0.25, 0.1532], ["Cu", "2e", 0.0657, 0.25, 0.5653], ["Te", "2e", 0.1057, 0.25, 0.8684], ["Te", "2e", 0.5696, 0.25, 0.8191], ["Te", "2e", 0.7808, 0.25, 0.4834]], "relaxed_in": "r²SCAN+rVV10", "starting_structure": "a calculated one from the Alexandria database"}, "values": {"sites": {"Sr": {"Vzz_1e21_V_per_m2": 1.68, "asymmetry": 0.53, "isotope": "87Sr", "quadrupole_coupling_size_MHz": 12.4, "highest_NQR_line_MHz": 2.02}, "Bi": {"Vzz_1e21_V_per_m2": -14.0, "asymmetry": 0.47, "Vzz_axis": "towards a neighbouring Te", "isotope": "209Bi", "quadrupole_coupling_size_MHz": 143, "highest_NQR_line_MHz": 23.4}, "Cu": {"Vzz_1e21_V_per_m2": 2.71, "asymmetry": 0.14, "isotope": "63Cu", "quadrupole_coupling_size_MHz": 14.4, "highest_NQR_line_MHz": 7.22}, "Te1": {"Vzz_1e21_V_per_m2": -14.2, "asymmetry": 0.16}, "Te2": {"Vzz_1e21_V_per_m2": 3.68, "asymmetry": 0.18}, "Te3": {"Vzz_1e21_V_per_m2": 8.71, "asymmetry": 0.3}}}, "ground_state": {"method": "r²SCAN+rVV10", "program": "dft", "energy_above_hull_meV_per_atom": 53, "magnetic_order": "none"}, "notes_on_the_results": {"notes": ["By Löwdin's projections, Bi's p orbital along the axis of Vzz holds 0.86 electrons, and the two across it 0.81 each on average. These counts move charge from anions to cations, so they compare only between sites with like neighbours, and to about 0.03 electron. In our tests an imbalance of under 0.2 electron followed the gradient poorly."]}, "run_times": {"this_property": ["r²SCAN+rVV10 single point with electric field gradients (12 atoms, 100 k-points, 800 eV cutoff): 34 s on 16 vCPUs (AMD EPYC).", "r²SCAN+rVV10 single point (12 atoms, 100 k-points): 21 s on 16 vCPUs (AMD EPYC).", "Together these used 15 vCPU-minutes."]}}